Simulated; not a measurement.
{"formula": "Sr2SmBiO6", "space_group": "P2_1/c", "property": "refractive index and optical absorption", "method": {"name": "r²SCAN by independent particles, moved to HSE06's gap, without excitons, local fields, phonons or spin–orbit coupling", "program": "our DFT code", "known_error": "We have no test with 4f electrons held in the core, and in our tests on 54 other crystals with direct gaps over 1.2 eV, it missed the refractive index measured below the gap by 3% on average."}, "notes": ["If p, d or f levels of Bi form a band edge, spin–orbit coupling mixes them, which can brighten a weak or forbidden transition, though not one that parity forbids. The 4f electrons of Sm are held in the core, so every transition from or to them is missing, and the real crystal can absorb light below these onsets.", "The onsets share the error of HSE06's gap. In our tests on six semiconductors with 4f electrons in the core, HSE06's gap was narrower than the measured one, mostly an edge of absorption, by 0.35 eV on average and by up to 0.6.", "The remaining notes are on the crystal's structure and ground state.", "Sm is calculated as trivalent, with its 4f electrons held in the core, so their moment and levels are left out. Its PAW file is pslibrary's, regenerated with an added f projector that was set by agreement with VASP.", "Sm's empty 4f level may really lie below the conduction band, and narrow the gap.", "The gap in r²SCAN is usually too narrow, unless a real 4f level lies inside it.", "The ground state's values with spin–orbit coupling are our DFT code's without it, plus the changes that VASP finds in r²SCAN, since our DFT code can't add it with our PAW files that hold 4f electrons in the core."], "caution": "The crystal's structure or ground state is in some doubt; see the notes after the results.", "values": {"refractive_index_at_long_wavelengths": 1.99, "electronic_permittivity": 3.96, "refractive_index_at_589_nm": 2.04, "refractive_index_at_589_nm_by_polarisation": {"perpendicular to the ab plane": 2.03, "along b": 2.05, "along a": 2.05}, "birefringence_at_long_wavelengths": 0.015, "birefringence_at_589_nm": 0.016, "abbe_number": 24, "onset_of_direct_absorption_at_1_per_μm_eV": 4.1, "onset_above_band_gap_eV": 0.44, "onset_of_direct_absorption_at_10_per_μm_eV": 4.33, "direct_absorption_at_589_nm_per_μm": 0, "efficiency_of_an_ideal_solar_cell_0.5_μm_thick_by_direct_absorption_percent": 0.0}, "structure": {"cell": {"a": 5.935, "b": 6.086, "c": 10.327, "beta": 124.85}, "sites": [["Sr", "4e", 0.2623, 0.0464, 0.7498], ["Sm", "2a", 0, 0, 0], ["Bi", "2d", 0.5, 0, 0.5], ["O", "4e", 0.164, 0.0374, 0.2624], ["O", "4e", 0.2655, 0.6944, 0.0502], ["O", "4e", 0.3648, 0.2161, 0.0548]], "relaxed_in": "r²SCAN", "starting_structure": "a calculated one from the Materials Project"}, "ground_state": {"method": "r²SCAN", "program": "our DFT code", "energy_above_hull_meV_per_atom": 0, "magnetic_order_without_4f_moments": "none"}, "notes_on_the_results": {"notes": ["Every transition is moved up by 1.08 eV, which makes the least direct gap 3.94 eV, as in HSE06. The band gap in HSE06 is 3.66 eV, and without phonons nothing is absorbed between the two.", "The transition across r²SCAN's least direct gap, at Γ, is forbidden or nearly so: its Kane energy 2|p|²/m is under 0.01 eV. The first transition at that point whose mean Kane energy is 1 eV or more lies 0.38 eV higher.", "The polarisations' onsets lie close together: their spread, from where one reaches 1 per μm to where all do, is 0.03 eV.", "Up to 11 eV, the mean ε₂, smoothed by 0.1 eV, has peaks of 4.7 at 4.8 eV and 6.2 at 8.0 eV.", "The remaining notes are on the crystal's structure and ground state.", "Learned potentials relaxed some other structures of this formula and put them higher, and DFT didn't calculate them, so one may still be lower."]}, "run_times": {"this_property": ["Our DFT code, HSE06 single point with band energies (20 atoms, 36 k-points, bands at 8 k-points): 4.9 min on 16 vCPUs (Intel Xeon).", "Our DFT code, r²SCAN single point with independent-particle optics (20 atoms, 60 k-points, 176 bands, k·p interpolation between the k-points): 2.2 min on 4 vCPUs (Intel Xeon).", "Our DFT code, r²SCAN single point with independent-particle optics (20 atoms, 60 k-points, 1 k-point for the optics, 63 empty bands): 55 s on 4 vCPUs (Intel Xeon).", "Together these used 91 vCPU-minutes."]}}